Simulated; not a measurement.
{"material": "amorphous Zr₅₈Hf₂₇La₁₅ oxide", "nominal_atomic_percent": {"Hf": 9.23, "La": 5.13, "O": 65.81, "Zr": 19.83}, "how_its_cells_were_made": "The learned potential PET-MAD-S 1.6 cooled 6 melts of about 100 atoms (starting temperature 4100 to 4500 K) at 90 to 98 K/ps, with its pressure corrected to DFT's, to 45% of their starting temperature, and then to 300 K in a few ps. VASP, in r²SCAN+rVV10 without spin, then relaxed each glass's atoms and volume at 0 K. Springs kept the hot anions from pairing. So fast a quench leaves more disorder than a real glass has, and the composition may really crystallise or unmix.", "cell": "Number 3 of 6. One cell's values scatter about the glass's.", "atoms_in_the_cell": {"Hf": 9, "La": 6, "O": 67, "Zr": 20}, "structure": {"method": "A learned potential's quench, last relaxed in r²SCAN+rVV10 by our DFT code.", "cubic_cell_side_angstrom": 10.988, "positions_angstrom": {"Hf": [[0.25, 4.85, 3.37], [2.01, 7.77, 1.32], [9.02, 2.51, 2.13], [8.17, 4.87, 7.52], [4.23, 9.47, 7.23], [1.7, 1.62, 3.36], [3.09, 3.65, 8.93], [5.79, 2.18, 8.46], [10.77, 10.32, 0.64]], "La": [[8.83, 7.73, 2.54], [9.33, 7.79, 9.47], [3.38, 4.44, 1.69], [7.6, 10.65, 7.31], [7.19, 5.28, 0.31], [3.59, 0.19, 10.42]], "O": [[0.23, 7.41, 7.88], [7.99, 3.09, 0.47], [9.07, 2.76, 7.65], [4.94, 3.54, 4.59], [6.8, 6.58, 4.13], [3.71, 6.03, 6.48], [8.26, 4.44, 2.56], [9.12, 8.34, 5.49], [1.77, 2.0, 8.39], [0.69, 8.23, 4.97], [10.17, 4.81, 6.65], [5.73, 9.99, 10.95], [9.19, 9.91, 3.34], [8.09, 9.64, 9.22], [10.31, 3.08, 3.88], [2.43, 2.31, 1.47], [1.04, 0.19, 4.65], [4.39, 2.37, 9.91], [1.23, 5.87, 1.85], [9.95, 6.2, 4.01], [1.95, 4.4, 7.38], [4.25, 5.17, 9.4], [0.14, 2.09, 6.26], [2.71, 2.2, 5.36], [4.35, 3.09, 7.28], [5.63, 4.95, 2.23], [0.46, 8.88, 1.83], [6.04, 8.43, 7.38], [6.92, 9.66, 5.22], [7.81, 2.23, 3.83], [9.51, 6.44, 0.65], [1.21, 6.89, 10.44], [1.35, 0.4, 10.87], [5.64, 9.15, 2.8], [7.33, 1.17, 9.42], [3.65, 10.89, 5.82], [2.01, 3.74, 3.56], [6.57, 7.34, 1.32], [1.31, 5.68, 5.08], [10.98, 1.23, 2.06], [2.57, 10.34, 8.37], [1.93, 4.05, 10.6], [3.7, 5.88, 3.91], [7.81, 0.7, 1.8], [7.91, 4.14, 5.6], [9.18, 5.12, 9.44], [8.64, 6.84, 7.26], [2.99, 0.24, 2.82], [0.05, 10.38, 6.92], [3.98, 6.82, 1.14], [9.65, 1.06, 10.79], [3.99, 8.06, 8.92], [8.92, 0.49, 5.38], [6.45, 5.82, 6.85], [3.02, 8.29, 3.13], [2.49, 8.4, 6.88], [5.16, 0.13, 8.15], [6.33, 6.91, 9.71], [3.01, 8.96, 0.05], [8.95, 9.34, 0.62], [10.77, 3.29, 9.75], [4.48, 8.42, 5.21], [0.16, 9.3, 9.92], [6.57, 1.72, 6.57], [5.51, 0.69, 3.99], [10.69, 3.8, 1.4], [6.98, 3.79, 8.91]], "Zr": [[4.99, 6.42, 8.07], [6.8, 4.41, 3.88], [7.17, 7.66, 5.89], [4.78, 1.76, 5.54], [5.11, 7.14, 2.93], [0.82, 2.24, 0.29], [9.18, 2.52, 5.5], [1.69, 8.43, 8.86], [10.51, 9.91, 4.99], [0.26, 3.39, 7.71], [1.62, 0.59, 6.76], [5.12, 8.06, 10.86], [7.52, 0.07, 3.79], [4.2, 10.04, 3.83], [2.63, 7.4, 5.1], [3.06, 4.38, 5.42], [8.77, 2.66, 9.71], [10.49, 6.8, 6.04], [7.63, 10.72, 10.93], [0.02, 5.28, 10.9]]}}, "density": {"method": "The volume that VASP's r²SCAN+rVV10 gave after the learned potential's quench.", "known_error": "It was 4% from the measured density (root mean square) in 45 oxide glasses and dense films.", "g_per_cm3": 6.68}, "thermal_conductivity": {"method": "Calculated by the harmonic theory of Allen and Feldman, in r²SCAN+rVV10 without spin, by our plane-wave PAW DFT code. That relaxed the cell's atoms again at its volume, to 0.003 eV/Å, and found its force constants by perturbation theory, at 500 eV and Γ. They were interpolated to 4×4×4 wavevectors, with the long-ranged forces of the Born charges. A mode's diffusivity sums its couplings to the others by the heat flux, and we gave that sum's delta function a Gaussian's standard deviation of 1.1 meV, which is four spacings of the lower half of the modes. The modes have Bose–Einstein statistics, and the structure is frozen at every temperature. Anharmonicity, the long free paths of sound waves, any electrons' heat and a film's interfaces are left out.", "known_error": "It usually reads low, and it failed its check on films. For about 55 bulk oxide glasses at room temperature, it gave a median 0.8 of the measured value, and 0.65 to 1.1 for eight in ten. About a quarter of those were measured as diffusivities, which we multiplied by our own heat capacities. For 19 oxide and nitride films the median was 0.8 too, but that range was 0.5 to 1.6, and it predicted the changes between one laboratory's films no better than assuming none. In–Zn and In–Ga–Zn oxides read 0.45 to 0.75, and no oxide of Hf or Zr could be checked. Other temperatures are nearly unchecked, and the cold values can be much lower still, as Si₃N₄'s was at 100 K.", "at_300_k_w_per_m_k": 0.874, "along_x_y_and_z_at_300_k_w_per_m_k": [0.82, 0.949, 0.852], "by_temperature_w_per_m_k": {"100 K": 0.423, "150 K": 0.598, "200 K": 0.724, "250 K": 0.812, "300 K": 0.874, "400 K": 0.948, "500 K": 0.988, "600 K": 1.01}}, "dielectric_response": {"method": "Perturbation theory in r²SCAN+rVV10 by our DFT code, on a shifted 2×2×2 mesh, with the ions' part from the harmonic modes at Γ. One soft mode can dominate that part in a cell.", "known_error": "These weren't themselves checked against measurements. In 356 oxide cells both constants were a median 2% above those of a method in VASP, whose static constant erred by about 25% against measured oxides. That one was 1.6 to 1.8 times too high for five of nine films with much La or Zr, and only 0.4 to 0.6 of the four highest measured constants, those of Nb₂O₅, SrTa₂O₆, LaLuO₃ and a bismuth borate.", "electronic_dielectric_constant": 4.58, "static_dielectric_constant": 23.5, "mean_born_charges_e": {"Hf": 5.04, "La": 4.3, "O": -2.58, "Zr": 5.08}}, "run_times": ["r²SCAN+rVV10 relaxation, perturbation theory with a field and Allen–Feldman sums in our DFT code (102 atoms): 730 s on 16 vCPUs (AMD EPYC)."]}